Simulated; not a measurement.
{"formula": "NiPdGa", "space_group": "P4/nmm", "property": "Bader charges", "method": {"name": "r²SCAN, with Bader's analysis of the density", "program": "our DFT code", "known_error": "In our tests on over 100 crystals, our DFT code's and VASP's mean charges of an element differed by 0.01 e in the median, and by about 0.3 e at most, in perchlorates, where our DFT code's match a calculation with all the electrons."}, "notes": ["A Bader charge is not an oxidation state: in a salt it's usually smaller, and in an alloy it also counts how the atoms share the space.", "Our own script averages the atoms' charges, and gives any maximum of the density on a bond between two like atoms of a non-metal or metalloid to those atoms.", "Electrons between the atoms, as in an electride, count as an atom's unless the density has a maximum there."], "structure": {"origin_choice": 2, "cell": {"a": 3.537, "c": 6.408}, "sites": [["Ni", "2a", 0.75, 0.25, 0], ["Pd", "2c", 0.25, 0.25, 0.3556], ["Ga", "2c", 0.25, 0.25, 0.7471]], "relaxed_in": "r²SCAN", "starting_structure": "a calculated one from the Alexandria database"}, "values": {"mean_charges_e": {"Ni": -0.14, "Pd": -0.34, "Ga": 0.48}, "mean_basin_volumes_Å3": {"Ni": 11.5, "Pd": 17.1, "Ga": 11.4}}, "ground_state": {"method": "r²SCAN", "program": "our DFT code", "energy_above_hull_meV_per_atom": 44, "magnetic_order": "none"}, "run_times": {"this_property": ["Our DFT code, r²SCAN single point with Bader charges (6 atoms, 1,152 k-points): 15 s on 4 vCPUs (AMD EPYC)."]}}